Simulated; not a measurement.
{"formula": "PtTe", "space_group": "R-3m", "property": "band gap", "method": {"name": "HSE06, without phonons or spin–orbit coupling, but for the values that name the coupling", "program": "dft", "known_error": "In our tests HSE06 closed several narrow gaps, of up to 0.3 eV, and an optical one of 0.75 eV. A zero can also be false where the real crystal has a lower symmetry."}, "notes": ["The calculation keeps the crystal's symmetry, so it could miss a gap that needs orbitals or charges to order, or atoms to pair.", "The remaining notes are on the crystal's structure and ground state.", "A crystal with this formula and space group has been made, but this one began from another, predicted structure, and needn't have the same arrangement of atoms."], "values": {"band_gap_eV": 0.0, "band_gap_with_spin_orbit_eV": 0.0}, "measured": ["Measured: band gap 0 eV (a metal, no gap)."], "structure": {"cell": {"a": 3.93, "c": 21.781}, "sites": [["Pt", "6c", 0, 0, 0.2008], ["Te", "6c", 0, 0, 0.4075]], "relaxed_in": "r²SCAN+rVV10", "starting_structure": "a calculated one from the Alexandria database"}, "ground_state": {"method": "r²SCAN+rVV10", "program": "dft", "energy_above_hull_meV_per_atom": 41, "band_gap_eV": 0.0, "band_gap_with_spin_orbit_eV": 0.0, "magnetic_order": "none"}, "notes_on_the_results": {"notes": ["When HSE06 is made self-consistent with spin–orbit coupling, there is still no gap.", "The remaining notes are on the crystal's structure and ground state.", "The crystal lies 41 meV per atom above another structure of this formula, a measured one (COD 8104022) in space group R-3m too but with its atoms arranged differently."]}, "run_times": {"this_property": ["HSE06 single point with band energies (4 atoms, 196 k-points, bands at 7 k-points): 87 s on 16 vCPUs (AMD EPYC).", "HSE06 single point (4 atoms, 196 k-points): 26 s on 16 vCPUs (AMD EPYC).", "r²SCAN+SOC single point with band energies (4 atoms, 338 k-points, with a search for the band edges over many further k-points): 11 s on 16 vCPUs (AMD EPYC).", "HSE06+SOC single point with band energies (4 atoms, 196 k-points, bands at 3 k-points): 3.2 min on 16 vCPUs (AMD EPYC).", "r²SCAN single point, 2 runs (4 atoms): 5 s (108 k-points) and 18 s (2,704 k-points) on 4 vCPUs (AMD EPYC).", "r²SCAN single point with band energies (4 atoms, 500 k-points, bands at 276 k-points): 14 s on 4 vCPUs (AMD EPYC).", "Together these used 87 vCPU-minutes."]}}